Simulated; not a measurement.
{"formula": "Mg3SnBr8", "space_group": "R-3m", "property": "band gap", "method": {"name": "HSE06, without phonons or spin–orbit coupling, but for the values that name the coupling", "program": "dft", "known_error": "In our tests on 31 oxides and halides of Zn, Cd, Ga, In, Ge, Sn or Sb, HSE06's gap was nearly always narrower than the measured one, by 0.55 eV on average."}, "notes": ["HSE06's band edges were sought on its k-mesh, at points where the ground state's bands lie at or near their edges, and where its own levels pointed to a narrower gap. So a place that symmetry doesn't fix is usually taken from those bands, and is only rough.", "The change that spin–orbit coupling makes to the gap is from HSE06 made self-consistent with it.", "Coordinates of k are in the reciprocal axes of the conventional cell."], "structure": {"cell": {"a": 7.956, "c": 18.833}, "sites": [["Mg", "9d", 0.5, 0, 0.5], ["Sn", "3b", 0, 0, 0.5], ["Br", "6c", 0, 0, 0.2458], ["Br", "18h", 0.1532, 0.8468, 0.0852]], "relaxed_in": "r²SCAN+rVV10", "starting_structure": "a calculated one from the Alexandria database"}, "values": {"band_gap_eV": 3.51, "gap_type": "indirect", "valence_top_at": "near k = (0.22, 0.39, 1)", "conduction_bottom_at": "zone-boundary point k = (0, 0, 1.5)", "least_direct_gap_eV": 3.9, "least_direct_gap_at": "zone-boundary point k = (0.5, 0, 0.5)", "band_gap_with_spin_orbit_eV": 3.46, "least_direct_gap_with_spin_orbit_eV": 3.84}, "ground_state": {"method": "r²SCAN+rVV10", "program": "dft", "energy_above_hull_meV_per_atom": 41, "band_gap_eV": 3.03, "band_gap_with_spin_orbit_eV": 2.98, "magnetic_order": "none"}, "notes_on_the_results": {"notes": ["The remaining notes are on the crystal's structure and ground state.", "The crystal's relaxation began in space group C2/m with 12 atoms in the primitive cell, and ended within 0.03 Å of the higher symmetry of space group R-3m."]}, "run_times": {"this_property": ["HSE06 single point with band energies, 2 runs (12 atoms, 16 k-points): 20 s (bands at 5 k-points) and 22 s (bands at 3 k-points) on 16 vCPUs (Intel Xeon).", "HSE06+SOC single point with band energies (12 atoms, 16 k-points, bands at 3 k-points): 2.9 min on 16 vCPUs (Intel Xeon).", "Together these used 57 vCPU-minutes."]}}